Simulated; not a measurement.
{"what": "The passage of one Rh atom through monolayer 1H-MoSe₂ with no defect.", "series": ["Metals through monolayer 1H-MoSe₂ with no defect (the metal changes)", "Rh through openings in monolayer 1H-MoSe₂ (the opening changes)", "Rh through sheets with no defect (the sheet changes)"], "method": "Plane-wave PAW DFT in our DFT code, with a smooth cutoff about 450 eV, Gaussian smearing of 0.01 eV, a dipole correction and a search for lower electronic states at each minimum and top. Structures, and every value that names no other method, are from r²SCAN+rVV10 on Γ alone, at its own lattice constant. The values of HSE06+rVV10, rev-vdW-DF2, RPBE are single points at those structures, and not their own minima or saddles. HSE06's rVV10 has our DFT code's own fitted damping. RPBE has no dispersion. Each value under energies includes the change that r²SCAN+rVV10 gave on a Γ-centred 3×3 k-mesh. The periodic cell is neutral, with one guest, and the sheet free-standing, with no substrate, metal film or field. Energies are static, with no zero-point or thermal terms, and with collinear spin and no spin–orbit coupling.", "search": "The learned potential PET-MAD-S 1.6 proposed the structures: it dropped the atom on up to ten spots of each face (or of one, where they're alike) and put it at 16 random places in the sheet, all within 2.5 Å of the cell's middle, and relaxed 8 ways through, of which 3 had their minima relaxed in DFT. The minima and tops given here were then relaxed in r²SCAN+rVV10, with every atom free and the cell fixed, the tops by a climbing elastic band. The atom was also dropped on any of the usual sites that those lacked in r²SCAN+rVV10 itself. The path is the lowest over all those hops, which may be joined through copies by symmetry. Hops that looked far lower than the highest weren't climbed. No path was tried on which the atom stays behind in place of one of the sheet's, so a lower route may exist.", "lab_check": "The barriers are unchecked, as we found no measured one for a metal's passage through a known opening. Against related measurements, mostly on supported sheets or bulk crystals, r²SCAN+rVV10 missed two of our marks. Taking a top under the free atom's energy plus 0.3 eV as passable, it gave 4 of 5 reported outcomes (3 of them inferred with DFT's help), but not the only one that was blocked, Au at bilayer silica. For K on graphene it gave a binding 46% (0.46 eV) stronger, and a height just over 7% lower, than those on graphite, against marks of 25% and 7%. It met our marks on 6 bond lengths in graphene's holes (1.2% off on average; 4 are EXAFS fits of N-doped carbon powders) and on adatoms' sites and magnetism (5 of 6 right, but not Co's site).", "known_errors": "The search can miss a lower path or minimum. A second one, with other random starts and twice the effort, moved 5 of 58 random cases' barriers by over 0.1 eV: one down by 0.4 eV (53%), and four up by 8 to 14%. Another learned potential led DFT to a barrier over 0.1 eV lower in 2 of 27 (by 4 to 5%), and to such a deeper minimum in 1 of 28 (by 7% of its binding). Cells about twice as large moved 10 barriers by 0.05 eV on average (1.5% of their mean, but 45% of the smallest), and their binding energies by up to 7%, though the cases that depend most on the k-mesh weren't among them. In 4 cases VASP, on the same structures, differed by up to 0.02 eV in the barrier (at most 8%) and up to 0.13 eV in the binding energy (29% of that one).", "definitions": "A minimum counts if the guest has pulled none of the sheet's atoms from its place, or else only where no other was found. A landing is the lowest such one that an atom dropped from that side relaxed into, which can lie within the sheet, or at which the proposed paths stopped at over 2.2 Å from the middle on that side, if the way from there has the same top. A barrier is the path's top over that landing, so it leaves out the energy to get away again afterwards. The binding energy is the free atom's and the empty sheet's, less that of the deepest minimum that counts, which needn't lie on the path. A height is over the sheet's middle plane, as that lies about the atom. The solid metal is fcc Rh.", "empty_sheet": {"cell": "Mo27Se54", "unstrained_lattice_constant_A": 3.304, "faces_are_alike": true, "widest_straight_channel_radius_to_the_nuclei_A": 1.91, "cell_moment_muB": {"r²SCAN+rVV10": 0.0, "HSE06+rVV10": 0.0, "rev-vdW-DF2": 0.0, "RPBE": 0.0}, "highest_filled_and_lowest_empty_level_from_the_upper_vacuum_eV": {"r²SCAN+rVV10": [-5.58, -4.01], "HSE06+rVV10": [-5.81, -3.87]}}, "free_atom_moment_muB": {"r²SCAN+rVV10": 3.0, "HSE06+rVV10": 3.0, "rev-vdW-DF2": 3.0, "RPBE": 3.0}, "energies": {"barrier_from_above_eV": {"r²SCAN+rVV10": 1.99, "HSE06+rVV10": 1.8, "rev-vdW-DF2": 1.91, "RPBE": 2.31}, "binding_energy_eV": {"r²SCAN+rVV10": 2.7, "HSE06+rVV10": 2.42, "rev-vdW-DF2": 3.01, "RPBE": 2.11}, "top_over_the_free_atom_eV": {"r²SCAN+rVV10": -0.71, "HSE06+rVV10": -0.63, "rev-vdW-DF2": -1.09, "RPBE": 0.2}, "deepest_minimum_over_the_solid_metal_eV": {"r²SCAN+rVV10": 3.09}, "top_over_the_solid_metal_eV": {"r²SCAN+rVV10": 5.08}}, "agreement": {"barrier_from_above": "The 4 functionals span 0.51 eV (26% of r²SCAN+rVV10's value), and agree on the sign.", "binding_energy": "The 4 functionals span 0.90 eV (33% of r²SCAN+rVV10's value), and agree on the sign.", "top_over_the_free_atom": "The 4 functionals span 1.29 eV (182% of r²SCAN+rVV10's value), and differ in sign."}, "rates": {"about": "log₁₀ of the passages a second of an atom at the upper landing, by Arrhenius's law with an assumed, and not calculated, attempt frequency of 10¹³ per second. It leaves out getting away on the far side, and the atom's leaving by easier ways.", "at_100_C": {"r²SCAN+rVV10": -13.9, "HSE06+rVV10": -11.3, "rev-vdW-DF2": -12.8, "RPBE": -18.2, "spread_in_decades": 6.9}, "at_400_C": {"r²SCAN+rVV10": -1.9, "HSE06+rVV10": -0.5, "rev-vdW-DF2": -1.3, "RPBE": -4.3, "spread_in_decades": 3.8}}, "landing_from_above": {"height_A": 2.8, "nearest_neighbours_A": {"Se": [2.35, 2.35, 2.36], "Mo": [2.79]}, "guest_hirshfeld_moment_muB": 0.67, "guest_bader_charge_e": 0.09, "largest_move_of_a_sheet_atom_A": 0.2, "cell_moment_muB": {"r²SCAN+rVV10": 1.0, "HSE06+rVV10": 1.0, "rev-vdW-DF2": 1.0, "RPBE": 1.0}, "highest_filled_and_lowest_empty_level_from_the_upper_vacuum_eV": {"r²SCAN+rVV10": [-5.02, -4.68], "HSE06+rVV10": [-5.35, -4.23]}}, "top_of_the_path": {"height_A": 0.41, "nearest_neighbours_A": {"Se": [2.37, 2.39, 2.49], "Mo": [2.39, 2.74, 2.92]}, "guest_hirshfeld_moment_muB": 0.25, "guest_bader_charge_e": -0.07, "sheet_bonds_opened": ["Mo–Se from 2.53 to 4.52 Å", "Mo–Se from 2.53 to 3.80 Å"], "sheet_bonds_made": ["Mo–Se from 4.16 to 2.66 Å", "Mo–Se from 4.16 to 2.66 Å"], "largest_move_of_a_sheet_atom_A": 1.59, "cell_moment_muB": {"r²SCAN+rVV10": 1.0, "HSE06+rVV10": 1.0, "rev-vdW-DF2": 1.0, "RPBE": 1.0}, "highest_filled_and_lowest_empty_level_from_the_upper_vacuum_eV": {"r²SCAN+rVV10": [-4.88, -4.51], "HSE06+rVV10": [-5.19, -4.36]}, "energy_of_bending_the_sheet_alone_eV": 5.4}, "path": {"about": "From above to below, in r²SCAN+rVV10, without the finer mesh. Energies count from the landing from above, and the images' include the smearing's entropy.", "steps": [{"minimum_eV": 0.0, "height_A": 2.8, "nearest_neighbours_A": {"Se": [2.35, 2.35, 2.36], "Mo": [2.79]}}, {"hop": "a copy of another by symmetry", "top_eV": 1.8, "images_height_A": [2.8, 2.58, 2.16, 1.71, 1.22, 0.74, 0.65], "images_eV": [0.0, 0.39, 1.12, 1.66, 1.8, 1.37, 1.31], "images_cell_moment_muB": [1.0, 1.0, 1.0, 1.0, 1.0, 1.0, 1.0]}, {"minimum_eV": 1.31, "height_A": 0.65, "nearest_neighbours_A": {"Mo": [2.35, 2.86, 2.89], "Se": [2.39, 2.41, 2.54, 2.56]}}, {"hop": "a copy of another by symmetry", "top_eV": 1.94, "images_height_A": [0.65, 0.57, 0.41, 0.13, -0.0], "images_eV": [1.31, 1.45, 1.94, 1.29, 1.13], "images_cell_moment_muB": [1.0, 1.0, 1.0, 1.0, 1.0]}, {"minimum_eV": 1.13, "height_A": 0.0, "nearest_neighbours_A": {"Mo": [2.37, 2.67, 2.69], "Se": [2.38, 2.38, 2.52, 2.52]}}, {"hop": "climbed", "top_eV": 1.94, "images_height_A": [0.0, -0.13, -0.41, -0.57, -0.65], "images_eV": [1.13, 1.29, 1.94, 1.45, 1.31], "images_cell_moment_muB": [1.0, 1.0, 1.0, 1.0, 1.0]}, {"minimum_eV": 1.31, "height_A": -0.65, "nearest_neighbours_A": {"Mo": [2.35, 2.86, 2.89], "Se": [2.39, 2.41, 2.54, 2.56]}}, {"hop": "climbed", "top_eV": 1.8, "images_height_A": [-0.65, -0.74, -1.22, -1.71, -2.16, -2.58, -2.8], "images_eV": [1.31, 1.37, 1.8, 1.66, 1.12, 0.39, 0.0], "images_cell_moment_muB": [1.0, 1.0, 1.0, 1.0, 1.0, 1.0, 1.0]}, {"minimum_eV": 0.0, "height_A": -2.8, "nearest_neighbours_A": {"Se": [2.35, 2.35, 2.36], "Mo": [2.79]}}], "higher_paths_tops_eV": [2.13, 2.17, 2.28]}, "structures": {"about": "Cartesian positions in Å, from r²SCAN+rVV10, of the guest and of 24 of the sheet's atoms about its way.", "cell": [[14.866, 8.583, 0.0], [-14.866, 8.583, 0.0], [0.0, 0.0, 17.0]], "empty": ["Mo 3.30 1.91 0.00", "Mo 0.00 1.91 0.00", "Se 1.65 0.95 1.66", "Se 1.65 0.95 -1.66", "Se 0.00 3.81 1.66", "Se 0.00 3.81 -1.66", "Mo -3.30 -3.81 0.00", "Se -1.65 -4.77 1.66", "Se -1.65 -4.77 -1.66", "Mo 0.00 -3.81 0.00", "Mo -1.65 -0.95 0.00", "Se 0.00 -1.91 1.66", "Se 0.00 -1.91 -1.66", "Mo 1.65 -0.95 0.00", "Se 3.30 -1.91 1.66", "Se 3.30 -1.91 -1.66", "Mo -4.96 -0.95 0.00", "Se -3.30 -1.91 1.66", "Se -3.30 -1.91 -1.66", "Se -4.96 0.95 1.66", "Se -4.96 0.95 -1.66", "Mo -3.30 1.91 0.00", "Se -1.65 0.95 1.66", "Se -1.65 0.95 -1.66"], "landing_from_above": ["Rh -1.69 -0.93 2.90", "Mo 3.31 1.91 -0.01", "Mo 0.03 1.92 0.01", "Se 1.67 0.98 1.68", "Se 1.65 0.95 -1.66", "Se 0.02 3.85 1.65", "Se 0.00 3.81 -1.67", "Mo -3.30 -3.85 0.01", "Se -1.66 -4.80 1.68", "Se -1.65 -4.77 -1.66", "Mo -0.02 -3.84 0.03", "Mo -1.67 -0.94 0.11", "Se 0.12 -1.98 1.78", "Se -0.04 -1.88 -1.57", "Mo 1.66 -0.92 0.03", "Se 3.33 -1.90 1.66", "Se 3.28 -1.90 -1.65", "Mo -4.97 -0.96 0.03", "Se -3.43 -2.02 1.76", "Se -3.27 -1.89 -1.58", "Se -4.96 0.96 1.68", "Se -4.94 0.94 -1.64", "Mo -3.31 1.92 0.03", "Se -1.62 1.12 1.76", "Se -1.65 0.92 -1.58"], "top_of_the_path": ["Rh -0.80 -0.79 0.49", "Mo 3.33 1.88 0.05", "Mo 0.01 1.97 0.05", "Se 1.70 0.94 1.72", "Se 1.68 0.85 -1.54", "Se 0.01 3.89 1.67", "Se 0.03 3.84 -1.65", "Mo -3.34 -3.87 -0.02", "Se -1.67 -4.74 1.69", "Se -1.58 -4.71 -1.61", "Mo 0.10 -3.87 0.13", "Mo -3.03 -0.18 -0.13", "Se 0.45 -2.12 2.00", "Se 0.10 -1.91 -1.41", "Mo 1.90 -1.11 0.16", "Se 3.56 -2.01 1.78", "Se 3.41 -1.97 -1.63", "Mo -5.31 -1.24 -0.08", "Se -3.47 -1.96 1.61", "Se -3.50 -2.01 -1.77", "Se -4.87 0.86 1.48", "Se -4.90 0.90 -1.69", "Mo -3.27 2.30 -0.08", "Se -1.68 1.18 1.73", "Se -1.64 1.18 -1.72"]}, "run_times": ["relaxation with r²SCAN+rVV10 in our DFT code (3 atoms): 7 s on 8 vCPUs (AMD EPYC).", "starting structures, relaxed by the learned potential PET-MAD-S 1.6 (81 atoms): 41 s on 4 vCPUs (AMD EPYC).", "r²SCAN+rVV10 relaxations in our DFT code, with searches for lower electronic states, 14 runs (81 to 82 atoms): 140 to 1,557 s each on 16 vCPUs (AMD EPYC, Intel Xeon).", "a search for resting places and paths, by the learned potential PET-MAD-S 1.6 (82 atoms): 753 s on 8 vCPUs (Intel Xeon).", "r²SCAN+rVV10 climbing elastic band in our DFT code, with a search for lower electronic states at its top, 11 runs (82 atoms): 831 to 2,049 s each on 16 vCPUs (AMD EPYC).", "single points in our DFT code, with searches for lower electronic states, by r²SCAN+rVV10, rev-vdW-DF2, RPBE, 4 runs (1 to 82 atoms): 60 to 989 s each on 16 vCPUs (AMD EPYC).", "HSE06+rVV10 single point in our DFT code, started from r²SCAN+rVV10's, with searches for lower electronic states, 3 runs (1 to 82 atoms): 14 to 60 s each on one H200.", "single points in our DFT code, with searches for lower electronic states, by r²SCAN+rVV10 (81 atoms): 180 s on 16 vCPUs (AMD EPYC).", "HSE06+rVV10 single point in our DFT code, started from r²SCAN+rVV10's, with searches for lower electronic states (81 atoms): 45 s on one H100.", "r²SCAN+rVV10 relaxation of the solid metal in our DFT code (1 atoms): 10 s on 8 vCPUs (AMD EPYC)."]}